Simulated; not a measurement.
{"formula": "SrMg2N2", "space_group": "P-3m1", "property": "self-trapping of a carrier as a small polaron", "of": {"carrier": "hole"}, "method": {"name": "r²SCAN supercell at one k-point, searched from several distortions in PBEsol, with the carrier's self-interaction avoided by taking its energy from an orbital of the distorted, neutral cell and its forces from a run with a twentieth of it", "program": "VASP 6.6.1, with our DFT code for the permittivities", "known_error": "In 34 cases in oxides and halides, of which only three were free holes, it agreed with measurement on whether a carrier traps itself."}, "notes": ["A starting distortion around a single atom was calculated for N, and for no other element.", "The remaining notes are on the crystal's structure and ground state.", "The gap in r²SCAN is typically 20 to 30% too narrow, by our tests."], "structure": {"cell": {"a": 3.612, "c": 6.346}, "sites": [["Sr", "1a", 0, 0, 0], ["Mg", "2d", "1/3", "2/3", 0.3694], ["N", "2d", "1/3", "2/3", 0.7195]], "relaxed_in": "r²SCAN", "starting_structure": "a calculated one from the Materials Project"}, "values": {"trapping_energy_eV": 0.0}, "ground_state": {"method": "r²SCAN", "program": "our DFT code", "energy_above_hull_meV_per_atom": 0, "magnetic_order": "none"}, "notes_on_the_results": {"notes": ["The supercell has 60 atoms, and its images lie 9.6 Å apart. In that cell, at one mean-value k-point, away from Γ, VASP relaxed one starting distortion with PBEsol, in which it never bound the hole, and then that one with r²SCAN. In r²SCAN, at that k-point, the undistorted cell's highest filled orbital is 93% on N, counting only what lies within spheres about the atoms.", "No self-trapped hole was found. From the likeliest starting structure it spread too far to count as localised in both functionals, even when the forces that it exerts on the atoms were artificially increased. So the trapping energy is given as 0. A large polaron, wider than the cell, isn't ruled out."]}, "run_times": {"this_property": ["Our DFT code, r²SCAN single point (5 atoms, 196 k-points): 7 s on 4 vCPUs (Intel Xeon).", "Our DFT code, r²SCAN DFPT Γ-point phonons, permittivity and Born charges with their ground state (5 atoms, 243 k-points, further k-points of its own for the field's response): 26 s on 4 vCPUs (AMD EPYC).", "pydefect, finite-size charge corrections, 2 runs: 3 s each on 4 vCPUs (AMD EPYC)."]}}